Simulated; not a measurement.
{"formula": "CaNiSi3", "space_group": "I4mm", "property": "relaxed structure and formation energy", "method": {"name": "r²SCAN", "program": "dft", "known_error": "On alloys and other crystals with few anions or none in our tests, it missed measured formation enthalpies by 0.05 eV per atom and volumes by 1.5% on average. Its competing phases and elements may have used any of our builds. Put on one zero, their energies agreed within 0.13 meV per atom in nine of ten, but about one magnetic run in fifty ended in another state."}, "notes": ["A learned potential took the relaxation's first steps, and DFT finished it. No distortion of lower symmetry was looked for, except any that an order of spins or orbitals brings, so the crystal may be unstable against one.", "The hull is built from a list of measured and predicted phases of these elements, in the same method. Most of those were relaxed by a learned potential and then loosely by DFT, which in a few left the potential's cell as it was.", "In our tests the cohesive energies of 22 transition metals missed by 0.4 eV per atom on average, and a compound carries its elements' errors in proportion.", "The states at the Fermi level are averaged over about 0.1 eV.", "A label such as Si1 counts that element's sites, in the structure's order.", "The formation energy is relative to fcc Ca, ferromagnetic fcc Ni and diamond Si.", "Our list of phases has no other structure of this formula, so none was compared."], "values": {"formation_energy_eV_per_atom": -0.488, "energy_above_hull_meV_per_atom": 13, "cohesive_energy_eV_per_atom": 4.64, "band_gap_eV": 0.0, "states_at_fermi_level_per_eV_per_atom": 0.27, "unenhanced_sommerfeld_coefficient_mJ_per_K2_per_mol_of_atoms": 0.64, "density_g_per_cm3": 3.82, "volume_Å3_per_atom": 15.93, "magnetic_order": "none", "dimensions_of_bonding": 3, "is_polar": true, "nearest_neighbours_Å": {"Ni–Si": 2.27, "Ca–Si": 3.0}, "neighbours": {"Ca": "12 Si (4 at 3.00, 4 at 3.14 and 4 at 3.17 Å) and 4 Ni at 3.19 Å", "Ni": "5 Si (1 at 2.27 and 4 at 2.29 Å) and 4 Ca at 3.19 Å", "Si1": "1 Ni at 2.27 Å, 4 Si at 2.53 Å and 4 Ca at 3.00 Å", "Si2": "2 Ni at 2.29 Å (125° apart), 2 Si at 2.53 Å and 4 Ca (2 at 3.14 and 2 at 3.17 Å) [4 more Si at 2.87 Å]"}, "lowest_mixture_of_other_formulas": [{"formula": "Ca2Ni3Si6", "space_group": "Cmmm", "share_of_atoms": 0.733, "formation_energy_eV_per_atom": -0.566, "structure_is_from": "our own calculations"}, {"formula": "CaSi2", "space_group": "R-3m", "share_of_atoms": 0.2, "formation_energy_eV_per_atom": -0.431, "structure_is_from": "the Materials Project"}, {"formula": "Si", "share_of_atoms": 0.067}], "energy_above_that_mixture_meV_per_atom": 13}, "structure": {"cell": {"a": 4.061, "c": 9.659}, "sites": [["Ca", "2a", 0, 0, 0], ["Ni", "2a", 0, 0, 0.3564], ["Si", "2a", 0, 0, 0.591], ["Si", "4b", 0, 0.5, 0.2476]], "relaxed_in": "r²SCAN", "before_relaxation": {"source": "a calculated one from the Alexandria database", "space_group": "I4mm", "cell": {"a": 4.091, "c": 9.71}, "sites": [["Ca", "2a", 0, 0, 0], ["Ni", "2a", 0, 0, 0.3574], ["Si", "2a", 0, 0, 0.5923], ["Si", "4b", 0, 0.5, 0.248]]}}, "notes_on_the_results": {"notes": ["The relaxed crystal is itself among the listed phases, one built by analogy with a form of CaPtSi₃.", "No lower state came from starting with parallel or opposed spins.", "Its electrons could fill whole bands, but these overlap the next by at least 1.95 eV."]}, "run_times": {"relaxation_and_ground_state": ["The learned potential PET-OMat, first guess at the structure, which DFT may not use (5 atoms): 6 s on 4 vCPUs (AMD EPYC).", "r²SCAN single point, 11 runs: from 6 s (5 atoms, 400 k-points, light settings) to 17 s (10 atoms, 216 k-points, spin-polarised, light settings) on 4 vCPUs (AMD EPYC), summing to 1.7 min.", "r²SCAN single point (10 atoms, 256 k-points, spin-polarised, light settings): 11 s on 16 vCPUs (AMD EPYC).", "r²SCAN relaxation, 2 runs (5 atoms): 13 s (512 k-points, 5 steps) and 14 s (1,125 k-points, 4 steps) on 4 vCPUs (AMD EPYC).", "r²SCAN single point with band energies (5 atoms, 576 k-points, bands at 284 k-points): 14 s on 4 vCPUs (AMD EPYC).", "Together these used 13 vCPU-minutes."]}}